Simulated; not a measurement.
{"formula": "PbBi2S4", "space_group": "Pnma", "property": "the elastic constants, and the bulk, shear and Young's moduli", "method": {"name": "small strains, starting from the crystal as relaxed in r²SCAN+D4", "program": "our DFT code", "run_in": "r²SCAN+D4", "as_run": ["Our DFT code strained the relaxed crystal, in r²SCAN+D4."], "by_quantity": ["bulk modulus: r²SCAN+D4, Hill's mean"], "in_general": "The cell is strained slightly along each independent direction, its atoms are relaxed, and the elastic constants are read from the stresses, in the ground state's own method and magnetic order. The moduli are Hill's means for a dense polycrystal at 0 K. They say how a perfect crystal gives at first, and nothing of when it yields or breaks. Our DFT code, VASP or ABINIT gives the forces and stresses, and our own scripts fit the constants to them. Outside our DFT code they also relax the atoms, and they correct VASP's stress for its cutoff."}, "notes": ["Our DFT code strained the relaxed crystal, in r²SCAN+D4."], "caution": "Some of these results are doubtful; see the notes after them.", "structure": {"cell": {"a": 11.976, "b": 4.052, "c": 14.622}, "sites": [["Pb", "4c", 0.2364, 0.25, 0.1562], ["Bi", "4c", 0.0728, 0.25, 0.8942], ["Bi", "4c", 0.0858, 0.25, 0.3946], ["S", "4c", 0.0103, 0.25, 0.2136], ["S", "4c", 0.0645, 0.25, 0.5891], ["S", "4c", 0.2695, 0.25, 0.8031], ["S", "4c", 0.3506, 0.25, 0.5179]], "relaxed_in": "r²SCAN+D4", "starting_structure": "a measured one from the Crystallography Open Database"}, "values": {"bulk_modulus_in_GPa": 28, "shear_modulus_in_GPa": 20, "Young's_modulus_in_GPa": 49}, "notes_on_the_results": {"notes": ["Elastic constants in GPa (atoms relaxed under strains of about 1%, x along a and y in the plane of a and b): C₁₁ = 31.6, C₁₂ = 23.8, C₁₃ = −2.7, C₂₂ = 98.7, C₂₃ = 39.9, C₃₃ = 75.6, C₄₄ = 36.6, C₅₅ = 11.8, C₆₆ = 19.3.", "A polycrystal, by Hill's mean: bulk modulus 28.3 GPa, shear modulus 20.3 GPa, Young's modulus 49.1 GPa, Poisson's ratio 0.21. The crystal is so anisotropic that the mean is only a rough guide, since Reuss's and Voigt's bounds put the bulk modulus between 20.2 and 36.4 GPa.", "A scan of these strained cells with the program dftd4 found no sharp step in D4."]}, "run_times": {"this_calculation": ["Our DFT code, r²SCAN+D4 relaxation in a fixed cell for the elastic constants, 7 runs (28 atoms, 24 k-points): from 24 s (7 steps) to 65 s (8 steps) on 16 vCPUs, summing to 4.5 min.", "dftd4, D4 dispersion coefficients under strain (28 atoms): 1 s on 4 vCPUs (Intel Xeon).", "Together these used 72 vCPU-minutes."]}}